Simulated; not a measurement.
{"material": "perovskite SrTiO₃ with 1 Ca for Ti and 1 O vacancy in 4 formula units, in the lowest arrangement found, stress-free", "wanted": "its permittivity, soft modes and gap, as a capacitor's dielectric", "series": ["perovskite SrTiO₃ with n times 1 Ca for Ti and 1 O vacancy, in the lowest arrangement found, stress-free: the share changes", "perovskite SrTiO₃ with 1 M for Ti and 1 O vacancy in 4 formula units, in the lowest arrangement found, stress-free: M changes"], "method": "Plane-wave PAW DFT in VASP 6.6.1 (a patched build, r10), at 0 K and without spin, in a neutral periodic cell, Sr₄Ti₃CaO₁₁. It has a cutoff of 600 eV, mostly the GW potentials, a correction for Pulay stress, and 16 k-points, moved a quarter of a step off Γ. The learned potential PET-MAD relaxed all 4 distinct arrangements of the added and missing atoms. It then searched for distortions from 37 shaken starts, and PBEsol relaxed its lowest 2 minima and went on from the lowest. Each functional relaxed the atoms and the lattice itself, and went on downhill wherever a vibration at Γ was unstable, alone or with a strain, whose stiffness was taken from the learned potential. So only distortions with this cell's period were tried. Force constants are by central differences: along all 54 directions in PBEsol, and along the soft and polar ones (15 in r²SCAN+rVV10 and 15 in the LDA) in the others, with PBEsol's between the rest. Optical permittivities and Born charges are by perturbation theory, which VASP doesn't have for meta-GGAs. So each permittivity that is labelled r²SCAN+rVV10 has that functional's structure and forces, but PBEsol's optical part and Born charges on that structure. For fields of 1 MV/cm, the atoms are relaxed at fixed strain under the field's forces on their zero-field Born charges, with the symmetry that the field leaves. Gaps are on a finer mesh through Γ. A hybrid's is for the r²SCAN+rVV10 structure, as PBEsol's gap there plus the hybrid's change from it on a coarse mesh. The dielectric-dependent hybrid is PBE0 with its share of exact exchange set to 1 over PBEsol's mean optical permittivity there.", "definitions": "Permittivities are relative and at fixed strain, for one domain with classical ions at 0 K, and have no part from moving walls, hopping defects or carriers. a, b and c are the conventional axes of the ideal perovskite structure, as this cell deforms them. Where it shears them, values along a, b and c are along the three perpendicular directions that lie nearest to them. A mean is a third of the trace. A numerical range is for every force constant being 0.1 eV/Å² stiffer or softer, and a permittivity is given as over a value where a direction that carries a dipole is too flat to resolve. The permittivity between two fields is the change in electric displacement over the change in field, each applied to the relaxed cell. An axis's soft mode is the lowest transverse vibration that gives at least a tenth of the ions' permittivity along it, or else the one that gives most. Where several give about a tenth, a slight change in the forces can change which that is. A negative frequency is an imaginary one. A polar distortion is one that allows a polarisation which the ions on their ideal sites wouldn't, and may be only a dopant's off-centring. Shifts are from the nearest ideal sites, less the anions' mean shift. Their polarisation has no part from the electrons, and includes that of the atoms that move around a dopant or vacancy, which isn't ferroelectricity. Space groups hold within 0.012 Å, and coordinations are Hoppe's effective ones. A cell's framework is the bonds of the cations on Ti's sites, up to 1.3 times each one's mean length. The cell counts as its phase while it keeps most of the ideal framework's bonds, gains few others, and keeps roughly its shape, so it may be tilted, distorted, or rebuilt around a dopant.", "known_errors": ["Against measurements, where the first method is judged by marks that were set beforehand. In these checks alone, a cell with any polar distortion counts as having a 1/ε of 0, since none of the measured crystals is ferroelectric.", "1/ε of titanates and KTaO₃ at room temperature, in r²SCAN+rVV10, PBEsol and the LDA: 5 values are off by a mean 46%, 61% and 32%, or with signs −43%, −61% and −12% (mark 20%). That misses. Scored again afterwards, with each polar cell's own permittivity: 5 values are off by a mean 36%, 42% and 32%, or with signs −33%, −41% and −12%.", "1/ε of rutile, titanates and BaZrO₃ under 50 K, in r²SCAN+rVV10, PBEsol and the LDA: 6 values are off by a mean 32%, 49% and 31%, or with signs −27%, −49% and −2.7% (mark 20%). That misses.", "1/ε between undoped oxides or their axes, in r²SCAN+rVV10, PBEsol and the LDA: 20 changes are off by 23%, 24% and 26% of their mean size (mark 50%); the sign is right in 20, 20 and 20 of 20 (mark 80%). That passes. Scored again afterwards, with each polar cell's own permittivity: 20 changes are off by 24%, 26% and 26% of their mean size; the sign is right in 20, 19 and 20 of 20.", "1/ε with doping or alloying, in rutile, perovskites and MgO, where Al in rutile has only a sign, in r²SCAN+rVV10, PBEsol and the LDA: 7 changes are off by 132%, 122% and 136% of their mean size (mark 50%); the sign is right in 8, 5 and 7 of 10 (mark 80%). That misses. Scored again afterwards, with each polar cell's own permittivity: 7 changes are off by 62%, 72% and 63% of their mean size; the sign is right in 8, 6 and 7 of 10.", "Whether a crystal, alloy or strained film is ferroelectric when cold, in r²SCAN+rVV10, PBEsol and the LDA: it's right in 17, 15 and 17 of 19 (mark 80%). That passes.", "SrTiO₃'s permittivity between ±1 MV/cm at room temperature, from a fit that is probably extrapolated, and which of two directions in rutile a field lowers more, in r²SCAN+rVV10, PBEsol and the LDA: 1 value is off by 39%, 54% and 17%, or with signs 39%, 54% and 17% (mark 30%); the sign is right in 1, 1 and 1 of 1 (mark 100%). That misses.", "Undoped oxides' soft modes at room temperature, in r²SCAN+rVV10, PBEsol and the LDA: 11 values are off by a mean 17%, 27% and 15%, or with signs −14%, −27% and −9% (mark 15%). That misses.", "Undoped oxides' lattice constants at room temperature, in r²SCAN+rVV10, PBEsol and the LDA: 12 values are off by a mean 0.2%, 0.3% and 1.2%, or with signs −0.2%, −0.3% and −1.2% (mark 0.5%). That passes.", "Undoped oxides' optical permittivity, which for the first method is PBEsol's on its structure, in r²SCAN+rVV10, PBEsol and the LDA: 7 values are off by a mean 15%, 16% and 15%, or with signs 15%, 16% and 15% (mark 10%). That misses.", "Undoped oxides' gaps, mostly optical ones, in HSE06, the dielectric-dependent hybrid, r²SCAN+rVV10, PBEsol and the LDA: 18 values are off by a mean 8%, 6%, 29%, 42% and 40%, or with signs −2.6%, 3.0%, −29%, −42% and −40% (mark 10%); 11 changes are off by 38%, 20%, 38%, 48% and 43% of their mean size (mark 50%); the sign is right in 10, 11, 10, 9 and 10 of 11 (mark 80%). That passes.", "Undoped SrTiO₃ is slightly ferroelectric here in r²SCAN+rVV10 and PBEsol, but not in the LDA, so a change that undoes this can raise its permittivity. The real crystal isn't polar even when cold, because of its ions' quantum motion, which is left out here.", "A ferroelectric cell's permittivity is that of one frozen domain. So a dopant or strain that makes it more polar can lower it here, and yet raise it at room temperature, by bringing the Curie point nearer. No such permittivity has a check against measurements.", "A finer k-mesh moved a soft mode's force constant by up to 0.1 eV/Å² in rutile, anatase and SrTiO₃, which is about 3% of a permittivity of 100, and 30% of one of 1,000. Equivalent axes can differ by as much. Four cases were repeated whole on finer meshes, which moved their gaps by under 1%.", "In the first 63 repeats in Quantum ESPRESSO, with other potentials, PBEsol's 1/ε differed by a median 3%. Soft crystals differed more: KTaO₃'s permittivity was about 330 here and 2,500 there, and BaO's 109 and 75.", "A doped cell is one arrangement, and not an average over them. So the arrangement, and the cell's shape, can decide the sign of a change, and of a trend with the share.", "The learned potential slightly favours polar forms. Of the first 135 cells that were searched again from another seed, two ended lower, by 1 and 4 meV per formula unit. "], "doubts": ["Some of these results are doubtful; see the notes after them."], "static_permittivity_along_a_b_c": {"r²SCAN+rVV10": [52.3, 43.1, 15.7], "PBEsol": [60.9, 45.5, 16.3], "LDA": [48.8, 39.4, 16.1]}, "mean_static_permittivity": {"r²SCAN+rVV10": 37.0, "PBEsol": 40.9, "LDA": 34.8}, "optical_permittivity_along_a_b_c": {"PBEsol on the r²SCAN+rVV10 structure": [4.79, 4.82, 4.54], "PBEsol": [4.77, 4.83, 4.53], "LDA": [4.83, 4.88, 4.62]}, "along a (the most polarisable axis in PBEsol)": {"static_permittivity's_numerical_range": {"r²SCAN+rVV10": [50.6, 54.3], "PBEsol": [58.4, 63.7], "LDA": [47.3, 50.5]}, "permittivity_between_fields_of_±1_MV_per_cm": {"r²SCAN+rVV10": 50.5, "PBEsol": 58.5, "LDA": 47.4}, "polarisation_gained_in_each_field_uC_per_cm2": {"r²SCAN+rVV10": [4.19, 4.57], "PBEsol": [4.57, 5.62], "LDA": [3.96, 4.26]}, "energy_stored_in_each_field_J_per_cm3": {"r²SCAN+rVV10": [2.03, 2.26], "PBEsol": [2.16, 2.8], "LDA": [1.92, 2.12]}}, "soft_mode_along_a_b_c_per_cm": {"r²SCAN+rVV10": [128, 151, 193], "PBEsol": [123, 144, 187], "LDA": [128, 149, 196]}, "its_share_of_the_ions'_permittivity": {"r²SCAN+rVV10": [0.22, 0.29, 0.12], "PBEsol": [0.35, 0.15, 0.13], "LDA": [0.22, 0.15, 0.11]}, "the_cell's_lowest_and_highest_optical_vibration_per_cm": {"PBEsol": [86, 799]}, "gap_eV": {"r²SCAN+rVV10": 2.61, "PBEsol": 2.19, "LDA": 2.11, "HSE06": 3.77, "dielectric-dependent hybrid": 4.16}, "dielectric-dependent_hybrid's_share_of_exact_exchange": 0.212, "space_group": {"r²SCAN+rVV10": "Cm, with a polar distortion", "PBEsol": "Cm, with a polar distortion", "LDA": "Cm, with a polar distortion"}, "a_b_c_A": {"r²SCAN+rVV10": [3.9, 3.892, 4.192], "PBEsol": [3.9, 3.886, 4.178], "LDA": [3.862, 3.851, 4.117]}, "angles_deg": {"r²SCAN+rVV10": [90.0, 91.7, 90.0], "PBEsol": [90.0, 91.8, 90.0], "LDA": [90.0, 91.8, 90.0]}, "volume_per_formula_unit_A3": {"r²SCAN+rVV10": 63.6, "PBEsol": 63.29, "LDA": 61.2}, "mean_polar_shift_of_Ti_along_a_b_c_A": {"r²SCAN+rVV10": [0.192, 0.0, -0.192], "PBEsol": [0.2, 0.0, -0.193], "LDA": [0.188, 0.0, -0.177]}, "polarisation_of_the_ions'_shifts_by_formal_charges_uC_per_cm2": {"r²SCAN+rVV10": 35.2, "PBEsol": 36.2, "LDA": 35.2}, "mean_angle_at_the_anions_that_join_octahedra_deg": {"r²SCAN+rVV10": 160.6, "PBEsol": 160.0, "LDA": 160.2}, "what_explains_them_in_r²SCAN+rVV10": {"by_element": {"Sr": {"mean_bond_A": 2.664, "shortest_bond_A": 2.524, "coordination": 8.7, "largest_shift_A": 0.47, "mean_PBEsol_born_charge_along_a_b_c_e": [2.45, 2.53, 2.45]}, "Ti": {"mean_bond_A": 1.901, "shortest_bond_A": 1.784, "coordination": 5.0, "largest_shift_A": 0.3, "mean_PBEsol_born_charge_along_a_b_c_e": [5.56, 5.66, 4.77]}, "Ca": {"mean_bond_A": 2.28, "shortest_bond_A": 2.182, "coordination": 4.7, "largest_shift_A": 0.07, "mean_PBEsol_born_charge_along_a_b_c_e": [2.48, 2.56, 3.33]}, "O": {"largest_shift_A": 0.86, "mean_PBEsol_born_charge_along_a_b_c_e": [-2.63, -2.7, -2.5]}}, "framework's_bonds": {"ideal": 22, "lost": 1, "new": 0}, "cations_on_the_sites_beside_each_anion_vacancy": ["Ca Ti"], "valence_edge": {"over_the_mean_potential_at_the_oxygen_cores_eV": 121.86, "elements'_shares": {"O": 0.95}}, "conduction_edge": {"over_the_mean_potential_at_the_oxygen_cores_eV": 124.46, "elements'_shares": {"Ti": 0.95}}}, "changes": {"from": "perovskite SrTiO₃, stress-free", "1000 over the mean static permittivity": {"r²SCAN+rVV10": 25.5, "PBEsol": 21.3, "LDA": 27.3, "methods_agree_on_the_sign": "yes"}, "the permittivity between fields of ±1 MV/cm along the most polarisable axis": {"r²SCAN+rVV10": -188.5, "PBEsol": -208.5, "LDA": -147.6, "methods_agree_on_the_sign": "yes"}, "the gap, in eV": {"r²SCAN+rVV10": 0.23, "PBEsol": 0.07, "LDA": 0.13, "HSE06": 0.28, "dielectric-dependent hybrid": 0.74, "methods_agree_on_the_sign": "yes"}}, "r²SCAN+rVV10_structure": {"cell_A": [[3.899, 3.892, -0.061], [3.899, -3.892, -0.06], [0.125, 0.0, -8.384]], "fractional_positions": {"Sr": "0.0197 0.0302 0.5368; 0.0062 0.0207 0.9852; 0.5302 0.5197 0.5368; 0.5207 0.5062 0.9852", "Ti": "0.0231 0.5231 0.7525; 0.5123 0.0123 0.7674; 0.5076 0.0076 0.2738", "Ca": "0.9893 0.4893 0.2506", "O": "0.0125 0.5125 0.5154; 0.0439 0.5439 0.9833; 0.2665 0.2651 0.7490; 0.5414 0.0414 0.4941; 0.1878 0.0941 0.2566; 0.4751 0.9751 0.9783; 0.2692 0.7692 0.7246; 0.5941 0.6878 0.2566; 0.7655 0.2655 0.7664; 0.7651 0.7665 0.7490; 0.7198 0.2198 0.1883"}}, "notes_on_the_results": {"doubts": ["In r²SCAN+rVV10, PBEsol and the LDA the cell is polar, so its permittivity may be a frozen ferroelectric's, and far from that at room temperature."]}, "run_times": ["a search with the learned potential PET-MAD (19 atoms): 154 s on 16 vCPUs (AMD EPYC).", "PBEsol relaxation in VASP, 3 runs (19 atoms): 230 to 1,099 s each on 16 vCPUs (AMD EPYC).", "PBEsol forces on displaced atoms in VASP, 4 runs (19 atoms): 593 to 1,294 s each on 16 vCPUs (AMD EPYC, Intel Xeon).", "r²SCAN+rVV10 relaxation in VASP (19 atoms): 593 s on 16 vCPUs (AMD EPYC).", "PBEsol permittivity and Born charges by perturbation theory in VASP, 2 runs (19 atoms): 708 to 725 s each on 16 vCPUs (AMD EPYC).", "r²SCAN+rVV10 forces on displaced atoms in VASP, 4 runs (19 atoms): 647 to 1,079 s each on 16 vCPUs (AMD EPYC, Intel Xeon).", "LDA relaxation in VASP (19 atoms): 261 s on 16 vCPUs (AMD EPYC).", "LDA forces on displaced atoms in VASP, 2 runs (19 atoms): 189 to 995 s each on 16 vCPUs (AMD EPYC).", "r²SCAN+rVV10 relaxation under constant forces in VASP, 2 runs (19 atoms): 982 to 1,118 s each on 16 vCPUs (AMD EPYC).", "r²SCAN+rVV10 levels on a fine mesh in VASP (19 atoms): 346 s on 16 vCPUs (AMD EPYC).", "PBEsol relaxation under constant forces in VASP, 2 runs (19 atoms): 183 to 217 s each on 16 vCPUs (AMD EPYC).", "PBEsol levels on a fine mesh in VASP, 2 runs (19 atoms): 161 to 196 s each on 16 vCPUs (AMD EPYC).", "LDA permittivity and Born charges by perturbation theory in VASP (19 atoms): 553 s on 16 vCPUs (AMD EPYC).", "LDA relaxation under constant forces in VASP, 2 runs (19 atoms): 136 to 142 s each on 16 vCPUs (AMD EPYC, Intel Xeon).", "LDA levels on a fine mesh in VASP (19 atoms): 227 s on 16 vCPUs (AMD EPYC).", "HSE06 single point in VASP (19 atoms): 432 s on 32 vCPUs (AMD EPYC).", "dielectric-dependent hybrid single point in VASP (19 atoms): 384 s on 32 vCPUs (AMD EPYC)."]}